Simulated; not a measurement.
{"material": "A free film of rutile (P4₂/mnm) TiO2 with (100) faces, 6 layers of cations thick, in a 2×2 cell, at its crystal's own lattice, with 3 × (HCl taken up) on each face of the cell", "series": ["A free film of rutile (P4₂/mnm) TiO2 with (100) faces, 6 layers of cations thick, in a 2×2 cell, at its crystal's own lattice, with both faces ended alike. What changes is the ending."], "method": "Plane-wave PAW DFT in VASP 6.6.1, with static nuclei and a 600 eV cutoff, on a neutral periodic film of Ti24O48Cl6H6 with 14 Å of vacuum and a dipole correction. It was cut from the crystal's r²SCAN+rVV10 structure (indexed on a cell of 4.584, 4.584 and 2.951 Å at 90.0°, 90.0° and 90.0°), with a face of 5.901 × 9.168 Å at 90.0°. Energies are on a 2×1 k-mesh that is shifted off Γ. Levels are on a 2×2 one with Γ, which can miss a band's edge, and so are HSE06's energies, as differences from r²SCAN+rVV10's. One-shot HSE06 is HSE06's energy and levels on r²SCAN+rVV10's orbitals, without self-consistency. There is no vibrational energy, substrate or electrode. The learned potential PET-MAD, with an electrostatic term of ours, relaxed 586 arrangements of a face on 1 cut of the crystal, with the inside held, and then 48 whole films. With its steps, r²SCAN+rVV10 relaxed 6 structures, and this is the lowest that keeps the phase. The others ended +0.02, +0.04, +0.16, +0.17 and +0.17 eV from it. No larger cell was searched, and no other phase unless the film fell into it. Its cations were cut only as they can be in the face's smallest cell. Every atom was free, with no symmetry. The other functionals' values are single points on that structure and on its crystal's. By our own marks, a film keeps its phase if at most a twentieth of its middle layers' bonds break, as few are new, and as vectors they lie within 0.35 Å of the crystal's on average. A bond that moves by over 1.2 Å counts as broken.", "known_errors": ["We have no measured energy for this sort of ending.", "The crystals' ionisation energies in HSE06, one-shot or self-consistent, against 9 from photoemission on oxides and GaN: 7% off on average (our mark is 10%), and 3 are too large in size; the changes between them are 71% off (mark 50%), and 24 of 27 go the right way. This missed our marks.", "A search with twice the effort, from another seed, found a lower form, by over 0.02 J/m², in 3 of 34 films with an ending or moved ions that keep their phase. The largest gain was 0.09 J/m², or 8% of their mean surface energy.", "The records give the forms so found, but a film with no such start may have missed as much.", "With hydrogen on the faces, the levels depend on which of several nearly tied arrangements is lowest. In 33 of our first 94 watered films with several forms, those within 0.1 eV of each other differed by over 0.5 eV in the vacuum's step, and by up to 1.9 eV, or 30% of an ionisation energy.", "In PBEsol, Quantum ESPRESSO's energies for each area differ from VASP's by 1.1% on average, in 82 of our bare films.", "On average over the 83 of our bare TiO2 films that had both, one-shot HSE06 differs from self-consistent HSE06 by 1.2% in the energy for each area, -0.04 eV (-0.4%) in the ionisation energy and +0.40 eV (+10.1%) in the gap.", "All these functionals put the anatase, brookite and α-PbO₂-type crystals under rutile, but calorimetry has the first two 27 and 7 meV per cation over it (Ranade et al., 2002), so comparisons of TiO2's phases are biased against rutile."], "thickness_at_the_crystal's_density_nm": 1.38, "r²SCAN+rVV10_phase": "Of the 72 bonds that its middle has as cut, it has broken 0, and it has made 0 new. As vectors they lie 0.10 Å from the crystal's. The coordination there is 5.9. So it keeps its phase.", "energies": {"about": "The film's energy over that of its crystal and the gases, for the area of its two faces, so it's their mean. The cell takes up 6 HCl, as free molecules at 0 K.", "surface_energy_J_per_m2": {"r²SCAN+rVV10": 0.263, "r²SCAN": 0.211, "PBEsol": 0.089, "LDA": -0.026, "one-shot HSE06": 0.226, "spread_as_percent_of_the_main_value": 110}, "the_compound's_usual_phase": "rutile (P4₂/mnm)", "the_film's_energy_over_that_phase's_crystal_and_the_gases_meV_per_cation": {"r²SCAN+rVV10": 74.1, "r²SCAN": 59.5, "PBEsol": 25.0, "LDA": -7.4, "one-shot HSE06": 63.5}, "coverage": "5.55 × (HCl taken up) per nm²", "energy_of_the_change_from_the_bare_film_eV": {"for": "each (HCl taken up)", "r²SCAN+rVV10": -1.013, "r²SCAN": -0.798, "PBEsol": -0.815, "LDA": -1.237, "one-shot HSE06": -0.592, "methods_agree_on_the_sign": "yes"}}, "r²SCAN+rVV10_stress": {"about": "The film's stress beyond its crystal's, as the mean of its two faces. It's positive where a face would shrink, and x is along the cell's first axis.", "surface_stress_N_per_m": {"xx": -1.71, "yy": -1.28, "xy": 0.0}}, "levels_eV": {"the_top's_vacuum_over_the_bottom's": {"r²SCAN+rVV10": -0.07, "r²SCAN": -0.07, "PBEsol": -0.07, "LDA": -0.06}, "about_the_edges": "Against the vacuum beside each face. The film's own edges are its last filled and first empty levels, wherever in the film they lie. The crystal's edges are those of the bulk, placed by the mean potential at the middle layers' cations, so they leave out surface states and confinement.", "the_film's_own_edges": {"r²SCAN+rVV10": {"top": {"ionisation_energy": 7.96, "electron_affinity": 5.87}, "bottom": {"ionisation_energy": 8.02, "electron_affinity": 5.93}, "gap": 2.09}, "one-shot HSE06": {"top": {"ionisation_energy": 8.59, "electron_affinity": 4.97}, "bottom": {"ionisation_energy": 8.66, "electron_affinity": 5.03}, "gap": 3.63}}, "the_crystal's_edges": {"r²SCAN+rVV10": {"top": {"ionisation_energy": 8.08, "electron_affinity": 5.87}, "bottom": {"ionisation_energy": 8.15, "electron_affinity": 5.94}, "gap": 2.2}, "one-shot HSE06": {"top": {"ionisation_energy": 8.76, "electron_affinity": 4.95}, "bottom": {"ionisation_energy": 8.83, "electron_affinity": 5.02}, "gap": 3.81}}, "change_in_the_crystal's_ionisation_energy_from_the_bare_film_as_the_faces'_mean": {"r²SCAN+rVV10": 0.43, "one-shot HSE06": 0.43, "methods_agree_on_the_sign": "yes"}}, "r²SCAN+rVV10_structure": {"about": "Coordinations are Hoppe's effective ones, with their weighted bond lengths. An anion's charge is Bader's, with its hydrogens'. A face's anions are those down to 1.2 Å under its outer layer of cations.", "space_group_within_0.05_A": "P1", "its_cut_leaves_two_like_faces": true, "the_crystal": {"coordination": 6.0, "bond_A": 1.954, "bader_charge_e": 2.37, "anions": ["16 O on 3 cations at 1.95 Å, -1.18 e"]}, "layers_of_cations_from_the_top": {"coordination": [5.3, 5.7, 5.9, 5.9, 5.7, 5.3], "bond_A": [1.988, 1.944, 1.95, 1.95, 1.944, 1.987], "bader_charge_e": [2.28, 2.35, 2.36, 2.36, 2.35, 2.28]}, "spacings_between_them_A": [2.304, 2.31, 2.297, 2.308, 2.305], "their_changes_from_the_crystal's_percent": [0.5, 0.8, 0.2, 0.7, 0.6], "each_face's_anions_and_any_foreign_ones_inside": {"top": ["2 Cl on 1 cation at 2.33 Å, -0.58 e", "1 Cl on 2 cations at 2.42 Å, -0.57 e", "2 O on 2 cations at 1.83 Å, -1.06 e", "4 O on 3 cations at 1.97 Å, -1.18 e", "1 OH on 2 cations at 1.95 Å, -0.57 e", "1 OH2 on 1 cation at 2.09 Å, +0.05 e"], "bottom": ["2 Cl on 1 cation at 2.33 Å, -0.58 e", "1 Cl on 2 cations at 2.42 Å, -0.58 e", "2 O on 2 cations at 1.83 Å, -1.06 e", "4 O on 3 cations at 1.97 Å, -1.18 e", "1 OH on 2 cations at 1.95 Å, -0.57 e", "1 OH2 on 1 cation at 2.09 Å, +0.04 e"]}, "cell_A": [[5.901, 0.0, 0.0], [0.0, 9.168, 0.0], [0.0, 0.0, 29.9]], "fractional_positions": {"Cl": "0.6703 0.8878 0.7658; 0.7636 0.4041 0.7589; 0.0286 0.1129 0.7363; 0.2205 0.8612 0.2664; 0.4850 0.1519 0.2445; 0.5783 0.6383 0.2342", "H": "0.1125 0.4368 0.7524; 0.3608 0.4905 0.7391; 0.5323 0.0596 0.7382; 0.7205 0.8123 0.2630; 0.8855 0.2360 0.2620; 0.1380 0.1851 0.2504", "O": "0.2621 0.4043 0.7422; 0.0043 0.6758 0.7236; 0.5097 0.1504 0.7204; 0.4815 0.6490 0.7179; 0.5092 0.3598 0.6670; 0.4933 0.8665 0.6669; 0.0040 0.3498 0.6668; 0.9909 0.8632 0.6648; 0.7508 0.6017 0.6458; 0.7530 0.1094 0.6456; 0.2498 0.1116 0.6444; 0.2435 0.6017 0.6439; 0.2505 0.4005 0.5879; 0.2512 0.9024 0.5877; 0.7474 0.9039 0.5875; 0.7477 0.4019 0.5873; 0.4998 0.6538 0.5689; 0.9990 0.6522 0.5686; 0.4998 0.1537 0.5683; 0.9990 0.1534 0.5679; 0.9997 0.8534 0.5108; 0.4994 0.8529 0.5105; 0.9984 0.3552 0.5097; 0.4999 0.3549 0.5096; 0.7495 0.6051 0.4921; 0.2495 0.6048 0.4918; 0.7491 0.1023 0.4916; 0.2494 0.1031 0.4915; 0.2497 0.9020 0.4339; 0.7484 0.9027 0.4335; 0.2500 0.4026 0.4332; 0.7490 0.4034 0.4330; 0.5009 0.1524 0.4146; 0.5018 0.6516 0.4144; 0.9968 0.6501 0.4141; 0.9974 0.1510 0.4139; 0.9996 0.8595 0.3579; 0.0040 0.3519 0.3575; 0.4948 0.8574 0.3566; 0.4974 0.3514 0.3561; 0.2583 0.6108 0.3366; 0.7403 0.1082 0.3360; 0.2445 0.1000 0.3359; 0.7542 0.6159 0.3339; 0.7646 0.3996 0.2833; 0.7403 0.8997 0.2821; 0.2426 0.4275 0.2770; 0.9883 0.1518 0.2604", "Ti": "0.7400 0.7466 0.7008; 0.7491 0.2658 0.6950; 0.2622 0.2539 0.6898; 0.2421 0.7354 0.6890; 0.5059 0.9997 0.6197; 0.9950 0.9991 0.6196; 0.5129 0.5120 0.6142; 0.9998 0.4987 0.6128; 0.2475 0.7624 0.5413; 0.2494 0.2450 0.5397; 0.7531 0.7592 0.5387; 0.7507 0.2429 0.5376; 0.4977 0.5047 0.4656; 0.0028 0.5050 0.4638; 0.4976 0.9960 0.4616; 0.0003 0.0035 0.4590; 0.7438 0.2618 0.3884; 0.2602 0.2582 0.3868; 0.7463 0.7431 0.3831; 0.2543 0.7428 0.3828; 0.9871 0.0018 0.3132; 0.0052 0.4856 0.3120; 0.4998 0.0112 0.3090; 0.5085 0.5013 0.2987"}}, "run_times": ["a crystal's r²SCAN+rVV10 relaxation in VASP, with steps from PET-MAD (6 atoms): 218 s on 8 vCPUs (AMD EPYC).", "a search of the faces with the learned potential PET-MAD, 5 runs (18 to 84 atoms): 155 to 542 s each on 16 vCPUs (AMD EPYC, Intel Xeon).", "a film's r²SCAN+rVV10 relaxation in VASP, with steps from PET-MAD (18 atoms): 491 s on 8 vCPUs (Intel Xeon).", "a film's r²SCAN+rVV10 relaxation in VASP, with steps from PET-MAD, 13 runs (84 atoms): 564 to 2,461 s each on 32 vCPUs (AMD EPYC, Intel Xeon).", "relaxations with the learned potential PET-MAD (84 atoms): 69 s on 8 vCPUs (AMD EPYC).", "a film's single points in VASP, in r²SCAN+rVV10, r²SCAN, PBEsol and the LDA, with Bader's charges by critic2 (84 atoms): 1,825 s on 32 vCPUs (Intel Xeon).", "a film's one-shot HSE06 single point in VASP, after one in r²SCAN+rVV10 (84 atoms): 2,324 s on 32 vCPUs (AMD EPYC).", "a crystal's single points in VASP, in r²SCAN+rVV10, r²SCAN, PBEsol and the LDA, with Bader's charges by critic2, 3 runs (6 to 24 atoms): 78 to 435 s each on 8 vCPUs (AMD EPYC, Intel Xeon).", "a crystal's one-shot HSE06 single point in VASP, after one in r²SCAN+rVV10 (24 atoms): 330 s on 16 vCPUs (Intel Xeon).", "a crystal's one-shot HSE06 single point in VASP, after one in r²SCAN+rVV10, 2 runs (6 atoms): 182 to 351 s each on 8 vCPUs (AMD EPYC).", "a film's single points in VASP, in r²SCAN+rVV10, r²SCAN, PBEsol and the LDA, with Bader's charges by critic2 (18 atoms): 339 s on 8 vCPUs (AMD EPYC).", "a film's one-shot HSE06 single point in VASP, after one in r²SCAN+rVV10 (18 atoms): 301 s on 16 vCPUs (AMD EPYC).", "a film's HSE06 single point in VASP, after one in r²SCAN+rVV10 (18 atoms): 3,705 s on 32 vCPUs (AMD EPYC).", "a crystal's HSE06 single point in VASP, after one in r²SCAN+rVV10 (6 atoms): 1,736 s on 16 vCPUs (AMD EPYC).", "a molecule's r²SCAN+rVV10 relaxation in VASP, and its single points in the other functionals (2 atoms): 239 s on 16 vCPUs (AMD EPYC)."]}